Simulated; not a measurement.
{"film": "amorphous In–Ga–Zn oxide (In:Ga:Zn = 10:1:1)", "defect": "one H in an oxygen vacancy", "method": "Plane-wave PAW DFT in VASP 6.6.1, with the potentials In_d, Ga_d_GW, Zn, O and H, at 450 eV, in a periodic amorphous cell of about 72 metal atoms, made self-consistent at the one k-point (¼, ¼, ¼). Each run begins with a rough one in PBEsol, which in a charged cell gives a BRMIX warning, as it starts from neutral atoms. Every run is a single point at a structure that r²SCAN relaxed in our DFT code, in a cell that a learned potential had quenched. A defect's structure is a minimum from a search about one site. It needn't be the lowest there, nor its charge the stable one. The cell has one defect for about 100 O, and a uniform background cancels any charge. Its O are matched to the perfect film's by the least movement, which also names any vacant site, and a distance from the defect is from the nearest of that site and its H. r²SCAN and LAK are meta-GGAs, and HSE06 is a screened hybrid. A quadrupole coupling, as NMR sees it, is C_Q = eQV_zz/h, where V_zz is the largest principal value in size of the electric field gradient at the nucleus, with the atoms at rest and no spin. η is that tensor's asymmetry, from 0 to 1, and near 1 the sign of C_Q means little. Q is 2.85783 for ²H, −25.58 for ¹⁷O, 772 for ¹¹⁵In, 107 for ⁷¹Ga and 122 for ⁶⁷Zn, in mb (Pyykkö, Mol. Phys. 116, 1328, 2018), the last good to 8%. The cores are frozen, so their polarisation is left out. The atoms described are any H, any hydroxyl's O, the nearest metal to any H on metal and, where electrons are trapped, the nearby metal or pair of metals whose spheres gain most s electrons in r²SCAN. Beside an H, those must also match the metals that hold the electrons in our DFT code. If that leaves no O or no metal, the most changed one is added, which is that within 4 Å whose 1s level the defect moves most, up or down. In, Ga and Zn count as bonded to O within 2.65, 2.35 and 2.5 Å, and to H within 2.45, 2.2 and 2.25, and H to O within 1.3.", "film's_making": "The film is modelled by 7 cubic, periodic and stoichiometric cells of 177 atoms, with no surface and no hydrogen of their own. A learned potential cooled each from a melt, at 30 K/ps from 1,900 to 700 K, at no pressure. Most compositions were cooled more slowly, but those like this one then tend to crystallise. 1 more of this film's cells was dropped for beginning to crystallise. r²SCAN relaxed the cells to zero pressure, though a cube keeps a shear stress of about 1 GPa, and aged them: it put a vacancy (neutral, and +2) or a proton at each O, or a hydride beside each metal atom, relaxed, undid that and relaxed again, and kept any form that was over 0.04 eV lower with no O–O or metal–metal bond. A wider search can still find lower ones. A sputtered or ALD film isn't made so, and its structure may differ.", "known_errors": "Against PySCF's r²SCAN with all electrons in 11 small molecules, the gradients at In, Ga and Zn were on average 10 to 12% too small with the usual potentials, and 2 to 4% with semicore ones, which free the next s and p shells. With either they were about 4% too small at O, and 3% too large at H. In four cells of amorphous InGaZnO₄, semicore potentials raised In's by 10%, Ga's by 9% and Zn's by 4%. No value here is corrected for that. In five defects' cells with the usual potentials, a cutoff of 600 eV or four k-points moved an element's in r²SCAN by under 1% on average. No larger cell was tried, and no second code has repeated a film.", "lab_check": "Against seven measured couplings of Zn, Ga and O in crystalline oxides and hydroxides, r²SCAN's median miss was 20%, which misses our bar of 15%, LAK's 20% and HSE06's 18%. r²SCAN's were 20 to 26% too small at three Ga, 43% at the one Zn, and up to 17% too large at three O. With semicore potentials, which we tried afterwards, its median miss was 18%. We found none at In or H, or in a film.", "series": "Quadrupole couplings: single H atoms in oxygen vacancies in amorphous In–Ga–Zn oxide (In:Ga:Zn = 10:1:1)", "cell": {"name": "cell 7, site 128", "atoms_with_no_defect": "In60 Ga6 Zn6 O105", "side_Å": 13.43, "film's_density_g/cm³": 6.57}, "charge": "−1", "hydrogen_is": "H on metal", "metals_about_the_vacant_site_in_the_perfect_film": "In2Ga", "atoms_within_4_Å_of_the_defect_or_described_below,_by_their_numbers_in_this_cell,_xyz_in_Å": "the vacant site: -1.91 -0.34 -0.20; H 176: 0.00 0.00 0.00; Ga 65: -0.20 1.12 -1.05; In 10: -2.68 0.04 1.10; In 18: -2.58 -2.26 -0.85; O 75: 0.42 0.33 -2.70; O 161: 2.05 -0.87 1.64; O 88: -0.11 2.77 -0.17; O 139: -1.61 1.83 -2.12; O 72: -0.63 -2.62 -1.51; O 85: -2.89 2.34 0.73; O 129: 2.35 1.64 -0.93; O 133: -0.99 1.27 2.62; In 33: 0.82 0.34 2.96; O 167: -3.41 -2.99 0.93; In 38: 3.29 0.25 0.38; O 165: -2.86 -1.10 2.94; O 142: -3.98 -1.99 -2.40; Zn 68: 2.37 -0.02 -2.58; In 19: 1.17 -2.76 1.84; O 94: -4.92 0.04 1.64; O 79: 2.28 1.75 2.12; Zn 71: -3.31 1.35 -3.05; In 12: 1.85 3.16 0.57; In 9: -1.07 3.22 1.68; In 46: -0.06 -1.85 -3.32; O 148: 0.07 -1.72 3.43; O 103: -4.94 0.69 -2.45", "about_this_form": ["A wider search in r²SCAN has since found a lower form at this site and charge.", "In r²SCAN this form's highest filled level lies over the conduction edge or within 0.3 eV of it, so in a larger cell the band may take its electrons.", "Its H is bonded as at charge +1, and metals nearby trap the two further electrons. Except in Ga-rich films with no In, such forms nearly always lie over their site's form at +1 in HSE06, even with the Fermi level at the conduction edge."], "nuclei": [{"nucleus": "²H of atom 176", "is": "an H on metal", "neighbours_(and_how_many_O_each_metal_has)": "Ga at 1.55 Å (3 O); nearest O at 2.75 and 2.77 Å", "C_Q_MHz": {"r²SCAN": 0.077, "LAK": 0.08, "HSE06": 0.078}, "η": {"r²SCAN": 0.01, "LAK": 0.01, "HSE06": 0.02}}, {"nucleus": "¹⁷O of atom 103", "is": "the most changed O within 4 Å", "neighbours_(and_how_many_O_each_metal_has)": "Ga at 1.84 Å (4 O), Zn at 1.87 Å (4 O), In at 2.12 Å (5 O)", "from_the_defect_Å": 3.91, "in_the_perfect_film": "Ga at 1.87 Å (4 O), Zn at 1.89 Å (4 O), In at 2.24 Å (5 O), In at 2.55 Å (5 O)", "moved_from_there_Å": 0.66, "in_the_perfect_film_in_r²SCAN": {"C_Q_MHz": -1.62, "η": 0.33}, "C_Q_MHz": {"r²SCAN": 4.07, "LAK": 3.65, "HSE06": 4.34}, "η": {"r²SCAN": 0.38, "LAK": 0.39, "HSE06": 0.37}}, {"nucleus": "⁷¹Ga of atom 65", "is": "the nearest metal to an H on metal", "neighbours": "O at 1.87, 1.91 and 1.93 Å; H at 1.55 Å; nearest metal In at 3.04 Å", "from_the_defect_Å": 1.55, "in_the_perfect_film": "O at 1.82, 1.84, 1.87 and 1.91 Å; nearest metal In at 3.11 Å", "moved_from_there_Å": 0.68, "in_the_perfect_film_in_r²SCAN": {"C_Q_MHz": 17.9, "η": 0.08}, "C_Q_MHz": {"r²SCAN": 41.1, "LAK": 41.2, "HSE06": 41.8}, "η": {"r²SCAN": 0.55, "LAK": 0.55, "HSE06": 0.56}}, {"nucleus": "¹¹⁵In of atom 10", "is": "a metal with a share of the trapped electrons", "neighbours": "O at 2.17, 2.30, 2.33 and 2.58 Å; nearest metal In at 3.02 Å", "from_the_defect_Å": 1.56, "in_the_perfect_film": "O at 2.06, 2.13, 2.17, 2.24, 2.26 and 2.49 Å; nearest metal In at 3.08 Å", "moved_from_there_Å": 0.6, "s_electrons_gained_in_r²SCAN": 0.22, "in_the_perfect_film_in_r²SCAN": {"C_Q_MHz": -167, "η": 0.21}, "C_Q_MHz": {"r²SCAN": 214, "LAK": -225, "HSE06": -230}, "η": {"r²SCAN": 0.99, "LAK": 0.95, "HSE06": 0.98}}, {"nucleus": "¹¹⁵In of atom 18", "is": "a metal with a share of the trapped electrons", "neighbours": "O at 2.09, 2.10, 2.10 and 2.32 Å; nearest metal In at 3.02 Å", "from_the_defect_Å": 2.13, "in_the_perfect_film": "O at 2.06, 2.06, 2.10, 2.17 and 2.31 Å; nearest metal In at 3.26 Å", "moved_from_there_Å": 0.1, "s_electrons_gained_in_r²SCAN": 0.07, "in_the_perfect_film_in_r²SCAN": {"C_Q_MHz": 133, "η": 0.94}, "C_Q_MHz": {"r²SCAN": 123, "LAK": 113, "HSE06": 128}, "η": {"r²SCAN": 0.74, "LAK": 0.77, "HSE06": 0.73}}], "other_atoms_within_4_Å": {"columns": "the atom (and its neighbours), its distance from the defect in Å, C_Q in MHz in the perfect film in r²SCAN, the same here in r²SCAN, LAK and HSE06, and η here in r²SCAN", "rows": ["O 75 (In2GaZn) 2.75 -2.46 2.19 2.09 2.34 0.26", "O 161 (In4) 2.77 -2.74 -2.48 -2.28 -2.64 0.34", "O 88 (In2Ga) 2.77 -5.11 -2.68 -2.55 -2.79 0.76", "O 139 (In2GaZn) 2.91 -1.18 1.86 1.68 2.02 0.47", "O 72 (In3) 2.93 5.51 5.73 5.20 6.05 0.16", "O 85 (In4) 2.99 -3.60 -3.16 -3.04 -3.36 0.38", "O 129 (In3Zn) 3.01 3.22 2.12 2.03 2.18 0.85", "O 133 (In4) 3.08 -2.95 -2.96 -2.79 -3.13 0.57", "In 33 (5 O) 3.09 269 -262 -261 -277 0.89", "O 167 (In3Zn) 3.26 2.53 2.17 2.08 2.13 0.76", "In 38 (6 O, was 5 O) 3.32 82 -145 -146 -150 0.38", "O 165 (In3) 3.37 5.52 5.28 4.87 5.58 0.63", "O 142 (In2Ga) 3.43 5.13 4.76 4.43 4.91 0.58", "Zn 68 (5 O, was 4 O) 3.51 26.2 16.7 17.0 16.9 0.76", "In 19 (5 O) 3.52 280 288 283 307 0.85", "O 94 (In4Zn, was In3) 3.55 5.33 3.95 3.76 4.20 0.30", "O 79 (In4, was In3) 3.57 2.77 2.43 2.21 2.64 0.49", "Zn 71 (4 O) 3.59 30.3 -26.4 -26.5 -27.7 0.63", "In 12 (6 O) 3.71 -234 -148 -147 -156 0.56", "In 9 (6 O) 3.79 71 -114 -113 -121 0.60", "In 46 (5 O) 3.81 239 236 235 248 0.60", "O 148 (In4) 3.84 2.45 1.96 1.84 2.03 0.74"]}, "run_times": ["r²SCAN ground state, with core levels and field gradients, in VASP, 2 runs (177 atoms): 565 to 959 s each on 16 vCPUs (AMD EPYC).", "LAK ground state, with core levels and field gradients, in VASP (177 atoms): 549 s on 16 vCPUs (AMD EPYC).", "HSE06 ground state, with core levels and field gradients, in VASP (177 atoms): 3,079 s on 16 vCPUs (AMD EPYC)."]}